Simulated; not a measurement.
{"formula": "CoO", "space_group": "R-3m", "property": "relaxed structure and ground state", "method": {"name": "PBE", "program": "dft", "in_general": "The crystal is relaxed with density functional theory in a plane-wave PAW code, using PBE, a GGA functional, with spin. DFT starts from a learned potential's guess (PET-MAD or PET-OMat) where that lies near the starting structure, and from the starting structure too where the guess goes far. A few collinear magnetic orders are tried wherever a moment survives, and the relaxation keeps the starting symmetry unless such an order lowers it. All this is at 0 K, for perfectly ordered crystals, without zero-point energy, spin–orbit coupling, a Hubbard U or long-range dispersion forces.", "caveats": ["The ground state's runs didn't search the filling of the open d or f shell, so a state of lower energy, perhaps with a gap, may have been missed."]}, "values": {"volume_Å3_per_atom": 9.22, "density_g_per_cm3": 6.74, "formation_energy_eV_per_atom": -0.603, "band_gap_eV": 0.0, "magnetic_order": "antiferromagnetic", "net_spin_moment_μB_per_formula_unit": 0.0, "largest_atomic_spin_moment_μB": 2.34}, "structure": {"cell": {"a": 2.823, "c": 8.019}, "sites": [["Co", "3a", 0, 0, 0], ["O", "3b", 0, 0, 0.5]], "relaxed_in": "PBE", "starting_structure": "a measured one from the Crystallography Open Database", "before_relaxation": {"space_group": "Fm-3m", "cell": {"a": 4.263}, "sites": [["Co", "4a", 0, 0, 0], ["O", "4b", 0.5, 0.5, 0.5]]}}, "measured": ["Measured at an unlisted temperature, in space group Fm-3m: a = 4.263 Å (Sasaki et al., Proceedings of the Japan Academy Series B, 1979; COD 1533087). The relaxed volume is 4.8% smaller. The relaxed crystal is less symmetric than the measured one: its cell's shape differs by strains of up to 9.9%."], "notes_on_the_results": {"notes": ["Relaxed CoO: space group R-3m, 2 atoms in the primitive cell, 9.22 Å³ per atom, 6.74 g/cm³", "The crystal began in space group Fm-3m with 2 atoms in the primitive cell, and lost some of that symmetry.", "Neighbours: Co has 6 O at 2.11 Å [CoO₆ octahedron, angles 84 to 96°]. O has 6 Co at 2.11 Å. The shortest Co–Co distance is 2.82 Å.", "Formation energy: −0.603 eV per atom, from ferromagnetic hcp Co (space group P6_3/mmc) and O₂ molecules.", "Magnetism: antiferromagnetic, with no net moment. Spins are parallel out to 2.82 Å, and opposed in all of the Co–Co pairs at 3.13 Å and in all at 4.22 Å. The spins form alternating (001) layers, 2.7 Å apart. In the usual cubic axes of the undistorted crystal, they are (111) layers. The pairs that O bridges at over 140° are Co–O–Co at 4.22 Å (180°), all opposed. The moments within atomic spheres, whose radii are about 0.4 of each atom's shortest bond and so grow with it, are Co ±2.34 μB.", "This is the lowest state found from 15 collinear starts. On the structure to which parallel spins first relaxed, rougher runs with fewer k-points give the states these energies in meV per Co, by the share of Co–Co pairs that are opposed: this order (half at 3.00 Å and all at 4.25 Å), −144; 1/4 at 3.00 Å and half at 4.25 Å, −91; 1/3 at 3.00 Å and 1/3 at 4.25 Å, −18.5; parallel, 0. With each relaxed and with the full k-points, this state lies 214 meV per Co below parallel spins. The list leaves out further states, from +3.2 up.", "Parallel spins gain 14.2 meV per Co on leaving the crystal's symmetry, under which the electrons share a degenerate level's orbitals equally. That comes from filling some of those orbitals rather than others, together with the distortion, and mostly from the filling if the atoms hardly move. The comparison of the orders allows for it.", "Band gap (PBE): none, so it is a metal. The density of states at the Fermi level, averaged over about 0.1 eV, is 0.95 per eV per atom."]}, "run_times": {"this_calculation": ["PBE single point, 19 runs: from 2 s (2 atoms, 432 k-points, spin-polarised) to 16 s (8 atoms, 256 k-points, spin-polarised, light settings) on 4 vCPUs (Intel Xeon), summing to 96 s.", "PBE relaxation, 5 runs (spin-polarised): from 20 s (2 atoms, 17×17×17 k-mesh, 4 steps) to 67 s (4 atoms, 864 k-points, 12 steps) on 4 vCPUs (Intel Xeon), summing to 3.3 min.", "PBE relaxation, 2 runs (4 atoms, 6,250 k-points, spin-polarised, 4 steps): 28 to 30 s each on 16 vCPUs (Intel Xeon).", "PBE single point with band energies (4 atoms, 6,250 k-points, bands at 540 k-points, spin-polarised): 52 s on 4 vCPUs (Intel Xeon).", "Together these used 39 vCPU-minutes."]}}